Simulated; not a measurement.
{"formula": "PdPtAl", "space_group": "P6_3/mmc", "property": "optical response and colour of a metal", "method": {"name": "r²SCAN", "program": "dft", "known_error": "In our tests on 21 metals, its reflectance near 633 nm missed the measured one by 4 percentage points in the median, but by 19 to 28 in copper, TiN and AuAl₂, and in an earlier test by 38 in VN."}, "notes": ["The spectrum is that of independent particles, without local fields or spin–orbit coupling. The free electrons' damping isn't calculated, but taken as 0.1 eV. The transitions between bands are smeared by 0.1 eV, and their lifetimes, which would smooth peaks and dips, are left out.", "A reflectance is a flat surface's at normal incidence, and the colour is that of its mirror reflection in daylight. They and ε are means over polarisations. The film is free-standing and has that mean ε, and the sunlight is AM1.5G. The sphere is far smaller than the wavelength, and a value for a range is a mean over photon energy.", "The lowest plasmon is taken as the first energy at which ε₁ rises through zero with an ε₂ under 2, or under 5 if that zero is sharp. The strongest peak of energy loss can lie far higher. Over 8 eV ε₁ often grazes zero, so the plasmon can be many eV wide, and another zero could have counted. Its energy hasn't been tested against measurement."], "caution": "The crystal's structure or ground state is in some doubt; see the notes after the results.", "values": {"unscreened_plasma_energy_of_free_electrons_eV": 5.51, "least_unscreened_plasma_energy_over_polarisations_eV": 3.87, "polarisation_of_plasmon_and_onset": "across c", "lowest_plasmon_eV": 18.46, "interband_onset_eV": null, "reflectance_percent": {"450 nm": 55, "550 nm": 59, "633 nm": 61, "650 nm": 62}, "permittivity_at_633_nm": {"ε1": -3.5, "ε2": 20}, "interband_ε2": {"0.5 eV": 17, "0.75 eV": 33, "1 eV": 25, "1.25 eV": 25, "1.5 eV": 28, "2 eV": 20, "3 eV": 8.3, "5 eV": 6.7}, "plasmonic_quality_−ε1/ε2_at_633_nm": 0.17, "colour_CIELAB": {"L*": 81, "a*": 0, "b*": 4, "C*": 4}, "sunlight_absorbed_by_an_opaque_piece_percent": 38, "daylight_through_a_10_nm_film_percent": 24, "width_of_hyperbolic_range_eV": 0.0, "absorption_of_a_small_sphere_in_water_um2_per_um3": {"400 to 700 nm": 21, "700 to 1350 nm": 4.6}, "mean_interband_ε2_from_800_to_2500_nm": 26}, "structure": {"cell": {"a": 4.274, "c": 5.503}, "sites": [["Pd", "2c", "1/3", "2/3", 0.25], ["Pt", "2a", 0, 0, 0], ["Al", "2d", "1/3", "2/3", 0.75]], "relaxed_in": "r²SCAN", "starting_structure": "a calculated one from the Alexandria database"}, "ground_state": {"method": "r²SCAN", "program": "dft", "energy_above_hull_meV_per_atom": 91, "magnetic_order": "none"}, "notes_on_the_results": {"notes": ["The free electrons' plasma energy is 5.51 eV (6.2 across c and 3.9 along c). The plasmon is given for light polarised across c, where the crystal conducts best. That polarisation's ε₁ first rises through zero at 3.62 eV, but with an ε₂ of 5.8 that is too damped to count as a plasmon. The lowest zero that is sharp, or has little loss, is the plasmon at 18.46 eV.", "Up to 8 eV, the mean ε₂ of the transitions between bands has local peaks of 32 at 0.8 eV and 8.0 at 4.5 eV. For light polarised across c, the ε₂ of the transitions between bands is already over 1 at 0.3 eV, the lowest energy that is looked at, so no onset is given. A clear window, in which it stays under 1 just above the plasmon, is looked for only where the plasmon lies under 5 eV.", "At 633 nm, by axis, ε is −8.5 + 14i across c and 6.3 + 33i along c. Depending on the polarisation, it reflects 63% across c and 59% along c, a contrast of 4 points.", "Between 0.5 and 5 eV, a small sphere of it in water absorbs with its most prominent peak at 3.44 eV, where its cross-section for each volume is 51 μm² per μm³ and ε is −1.0 + 6.2i. The sphere's plasmon needs ε₁ near −3.5 and a small ε₂.", "From 0.66 eV to 2.10 eV, ε₁ is negative for one polarisation and positive for another, and that is the widest of several such stretches. But to count as hyperbolic it has to be larger in size than ε₂ in both, and no such range is 0.05 eV wide. Within that stretch it comes nearest at 1.72 eV, where ε is −14 + 20i across c and 13 + 25i along c.", "The remaining notes are on the crystal's structure and ground state.", "The crystal lies 91 meV per atom above another structure of this formula, one from our own calculations in space group Pnma."]}, "run_times": {"this_property": ["r²SCAN single point with independent-particle optics (6 atoms, 800 k-points, 89 bands, k·p interpolation between the k-points): 81 s on 4 vCPUs (Intel Xeon)."]}}